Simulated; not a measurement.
{"formula": "ZnAl2Se2S2", "space_group": "C2", "property": "phonon spectrum", "method": {"name": "harmonic phonons by finite displacements in r²SCAN", "program": "The DFT code for the forces and phonopy 4.13 for the dynamical matrices, with our own scripts for the force constants, their interpolation and the sums", "known_error": "In our tests of r²SCAN on insulators without moments, the highest optical frequency at Γ, without any longitudinal shift, was typically 1.3% from the measured one (91 crystals) and the entropy at 298 K 1.2% (62), with nine in ten within about 6 and 4%, but one soft polar mode was 30% too low. Those tests had phonopy's usual interpolation, and not this one, which hasn't been tested against measurement. It's least sure for the softest sound waves, which it can make too stiff or too soft, and so for the displacements, above all in layers, chains or molecules."}, "notes": ["The force constants are from frozen waves at 6 distinct wavevectors, on a superlattice that is at least 10 Å across.", "The LO–TO splitting is from Born charges and ε∞ found by perturbation theory with r²SCAN.", "The optical frequencies at Γ are without the shift of the longitudinal modes.", "The sums over the modes are given whether or not the crystal survives to each temperature, and leave out anharmonicity and thermal expansion.", "An instability between the calculated wavevectors could be missed, as could a weak one to a uniform strain.", "The Debye temperature is that of a Debye spectrum with the same mean frequency, and can lie far from the usual one, which rests on the sound waves.", "Wavevectors q are in the reciprocal axes of the conventional cell. After ≡ comes the shortest equivalent one.", "The remaining notes are on the crystal's structure and ground state.", "The gap in r²SCAN is typically 20 to 30% too narrow, by our tests."], "caution": "The crystal's structure or ground state is in some doubt; see the notes after the results.", "structure": {"cell": {"a": 7.628, "b": 10.602, "c": 5.439, "beta": 134.18}, "sites": [["Zn", "2a", 0, 0, 0], ["Al", "2a", 0, 0.4998, 0], ["Al", "2b", 0, 0.7402, 0.5], ["Se", "4c", 0.2345, 0.3641, 0.4903], ["S", "4c", 0.2372, 0.624, 0.9884]], "relaxed_in": "r²SCAN", "starting_structure": "a calculated one from the Materials Project"}, "values": {"has_imaginary_modes": false, "highest_frequency_cm-1": 469, "optical_frequencies_at_gamma_cm-1": [91, 110, 113, 144, 146, 171, 203, 205, 216, 261, 273, 303, 346, 379, 390, 416, 417, 433], "highest_longitudinal_frequency_at_gamma_cm-1": 469, "frequencies_at_zone_boundary_cm-1": {"q = (1/2, 1/2, 0)": [61, 84, 86, 95, 109, 114, 141, 144, 169, 184, 217, 218, 247, 264, 304, 361, 384, 389, 414, 427, 461], "q = (1/2, 1/2, 1/2)": [62, 84, 86, 101, 113, 115, 126, 149, 169, 186, 211, 228, 238, 272, 303, 346, 386, 399, 411, 443, 450], "q = (0, 0, 1/2)": [62, 66, 81, 84, 107, 110, 124, 124, 196, 200, 201, 234, 237, 276, 305, 352, 386, 408, 423, 428, 438], "q = (1, 0, 1/2)": [66, 69, 71, 79, 91, 113, 131, 150, 169, 196, 200, 247, 248, 280, 290, 359, 376, 400, 422, 437, 446], "q = (1, 0, 0) ≡ (0, 1, 0)": [70, 81, 88, 88, 105, 116, 127, 144, 149, 188, 201, 227, 258, 260, 309, 338, 404, 405, 422, 449, 456]}, "dispersion_cm-1": {"(ζ, 0, 0)": {"ζ = 0": [0, 0, 0, 91, 113, 114, 144, 146, 171, 203, 209, 216, 265, 273, 303, 363, 380, 390, 416, 423, 462], "ζ = 1/4*": [47, 48, 61, 89, 110, 113, 138, 147, 171, 194, 214, 217, 259, 269, 303, 363, 382, 391, 410, 425, 462], "ζ = 1/2*": [70, 80, 84, 90, 109, 114, 135, 148, 168, 185, 217, 218, 250, 261, 306, 359, 383, 394, 412, 427, 460], "ζ = 3/4*": [72, 79, 91, 100, 101, 108, 138, 141, 161, 186, 207, 223, 255, 260, 308, 347, 391, 402, 423, 439, 454], "ζ = 1": [70, 81, 88, 88, 105, 116, 127, 144, 149, 188, 201, 227, 258, 260, 309, 338, 404, 405, 422, 449, 456]}, "(0, ζ, 0)": {"ζ = 0": [0, 0, 0, 91, 110, 114, 144, 148, 171, 203, 205, 223, 261, 279, 308, 346, 379, 405, 417, 433, 455], "ζ = 1/4*": [25, 25, 36, 91, 110, 112, 141, 147, 168, 202, 204, 223, 261, 275, 308, 344, 384, 405, 417, 435, 455], "ζ = 1/2*": [47, 48, 67, 92, 108, 109, 136, 145, 161, 199, 203, 225, 261, 267, 309, 341, 394, 404, 419, 441, 455], "ζ = 3/4*": [64, 69, 85, 92, 106, 111, 130, 144, 153, 192, 201, 226, 260, 261, 309, 339, 402, 404, 421, 447, 456], "ζ = 1": [70, 81, 88, 88, 105, 116, 127, 144, 149, 188, 201, 227, 258, 260, 309, 338, 404, 405, 422, 449, 456]}, "(0, 0, ζ)": {"ζ = 0": [0, 0, 0, 91, 113, 113, 145, 146, 171, 203, 216, 216, 261, 273, 303, 362, 381, 390, 416, 418, 465], "ζ = 1/8*": [26, 37, 48, 90, 106, 116, 140, 148, 170, 200, 215, 219, 257, 276, 302, 362, 382, 391, 414, 420, 463], "ζ = 1/4*": [48, 69, 79, 88, 99, 109, 129, 145, 172, 198, 216, 221, 250, 278, 301, 359, 384, 394, 413, 425, 455], "ζ = 3/8*": [61, 73, 81, 91, 102, 107, 118, 136, 183, 199, 211, 227, 243, 278, 303, 355, 386, 403, 418, 428, 444], "ζ = 1/2": [62, 66, 81, 84, 107, 110, 124, 124, 196, 200, 201, 234, 237, 276, 305, 352, 386, 408, 423, 428, 438]}}, "density_of_states": {"bin_width_cm-1": 25, "percent_of_modes": [0, 1, 7, 11, 10, 9, 4, 6, 7, 6, 6, 2, 4, 2, 3, 7, 7, 7, 3]}, "mean_frequency_cm-1": 231, "mean_frequency_by_element_cm-1": {"Zn": 143, "Al": 324, "Se": 155, "S": 259}, "debye_temperature_of_the_mean_frequency_K": 444, "widest_gap_cm-1": 28, "branch_groups": [{"branches": 14, "range_cm-1": [0, 280], "kinetic_energy_percent": {"Se": 39, "S": 27, "Zn": 21, "Al": 13}}, {"branches": 1, "range_cm-1": [290, 310], "kinetic_energy_percent": {"S": 73, "Al": 10}}, {"branches": 1, "range_cm-1": [338, 368], "kinetic_energy_percent": {"Al": 75, "Se": 20}}, {"branches": 5, "range_cm-1": [376, 469], "kinetic_energy_percent": {"Al": 66, "S": 30}}], "zero_point_energy_meV_per_atom": 43.0, "vibrational_free_energy_meV_per_atom": {"50 K": 43, "100 K": 40, "200 K": 24, "298 K": -1, "600 K": -118, "1000 K": -331}, "vibrational_entropy_J_per_K_mol_atoms": {"50 K": 2.9, "100 K": 9.0, "200 K": 20.1, "298 K": 28.4, "600 K": 44.7, "1000 K": 57.1}, "isochoric_heat_capacity_J_per_K_mol_atoms": {"50 K": 5.7, "100 K": 12.3, "200 K": 19.3, "298 K": 22.0, "600 K": 24.1, "1000 K": 24.6}, "isochoric_specific_heat_at_298_K_J_per_g_K": 0.451, "mean_on_site_force_constant_N_per_m": {"Zn": 99, "Al": 192, "Se": 146, "S": 152}, "rms_displacement_along_one_axis_at_298_K_Å": {"Zn": 0.109, "Al": 0.095, "Se": 0.096, "S": 0.097}, "rms_displacement_along_one_axis_at_0_K_Å": {"Zn": 0.049, "Al": 0.052, "Se": 0.043, "S": 0.052}, "rms_displacement_by_axis_at_298_K_Å": {"Zn": {"a": 0.106, "b": 0.113, "c": 0.108}, "Al": {"a": 0.094, "b": 0.093, "c": 0.096}, "Se": {"a": 0.098, "b": 0.097, "c": 0.093}, "S": {"a": 0.09, "b": 0.097, "c": 0.098}}}, "ground_state": {"method": "r²SCAN", "program": "dft", "energy_above_hull_meV_per_atom": 9, "magnetic_order": "none"}, "notes_on_the_results": {"notes": ["For the interpolation, each force constant, apart from the dipoles' part, which is summed by Ewald's method, is shared among its pair's periodic images, with weights that fall as the seventh power of their distance, and the shares are then adjusted to meet Born and Huang's conditions of rotational invariance and zero stress. That leaves the modes at the superlattice's own wavevectors as they were calculated.", "The zone's boundary is listed only where a wave doubles the cell. The softest mode there has 42% of its kinetic energy on Se, 29% on Zn, 16% on S and 13% on Al. Zn moves furthest.", "The dispersion's lines are in the reciprocal axes of the conventional cell, and run from Γ up to the wave that doubles the primitive cell. A point with * is interpolated, which is least sure for the lowest branches, and can make a real mode imaginary, or an imaginary one real. At ζ = 0 the longitudinal modes have their shift for that direction.", "The remaining notes are on the crystal's structure and ground state.", "Learned potentials relaxed some other structures of this formula and put them higher, and DFT didn't calculate them, so one may still be lower."]}, "run_times": {"this_property": ["r²SCAN single point, 103 runs: from 15 s (7 atoms, 128 k-points) to 44 s (14 atoms, 64 k-points) on 4 vCPUs (AMD EPYC), summing to 53 min.", "r²SCAN DFPT permittivity and Born charges with their ground state (7 atoms, 75 k-points, further k-points of its own for the field's response): 25 s on 16 vCPUs (AMD EPYC).", "phonopy, phonon spectrum and thermal properties from given force constants (7 atoms): 3 s on 4 vCPUs (AMD EPYC).", "phonopy, phonon spectrum and thermal properties from given force constants (7 atoms): 11 s on 1 vCPU (Intel Xeon).", "phonopy, phonon density of states from given force constants (7 atoms): 4 s on 1 vCPU (Intel Xeon).", "phonopy, phonon dispersion from given force constants (7 atoms): 1 s on 1 vCPU (Intel Xeon).", "Together these used 3.7 vCPU-hours."]}}